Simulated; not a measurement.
{"formula": "ZrRuAl", "space_group": "Cmcm", "property": "Mössbauer parameters", "of": {"nucleus": "99Ru"}, "method": {"name": "r²SCAN", "program": "dft", "known_error": "In our tests its isomer shifts missed 11 measured ones by 0.06 mm/s on average, of a range of 1.9."}, "notes": ["The parameters are for atoms at rest. Velocities are for the γ ray of 89.4 keV. The coupling is eQVzz, for the excited level's tabulated quadrupole moment Q of +231 mb (Stone, IAEA, INDC(NDS)-0833, 2021).", "The isomer shift is against Ru metal, from the density at the nucleus by a straight line that is fitted to the measured shifts of 11 sites. Four of those are complex ions, which we calculated in salts of our own choice. We haven't compared this nucleus's calculated couplings with measured ones."], "values": {"sites": {"Ru": {"isomer_shift_mm_per_s": 0.0, "quadrupole_coupling_mm_per_s": -0.25, "Vzz_1e21_V_per_m2": -3.17, "asymmetry": 0.62, "Vzz_axis": "along c"}}}, "structure": {"cell": {"a": 4.1, "b": 9.342, "c": 5.371}, "sites": [["Zr", "4c", 0, 0.2858, 0.25], ["Ru", "4c", 0, 0.5904, 0.25], ["Al", "4a", 0, 0, 0]], "relaxed_in": "r²SCAN", "starting_structure": "a calculated one from the Alexandria database"}, "ground_state": {"method": "r²SCAN", "program": "dft", "energy_above_hull_meV_per_atom": 65, "magnetic_order": "none"}, "notes_on_the_results": {"notes": ["By Löwdin's projections, Ru's d orbitals hold 7.53 electrons, and dxy + dx²−y² − (dxz + dyz)/2 − dz² is +0.07, with z along the axis of Vzz. These counts move charge from anions to cations, so they compare only between sites with like neighbours, and to about 0.03 electron. A positive imbalance makes Vzz more positive, but uneven p orbitals, which aren't counted, often outweigh it."]}, "run_times": {"this_property": ["r²SCAN single point with electric field gradients (6 atoms, 3,960 k-points): 11 s on 16 vCPUs (AMD EPYC).", "r²SCAN single point with electric field gradients (6 atoms, 1,764 k-points): 12 s on 4 vCPUs (AMD EPYC).", "r²SCAN single point (6 atoms, 960 k-points): 13 s on 4 vCPUs (AMD EPYC).", "Together these used 4.6 vCPU-minutes."]}}